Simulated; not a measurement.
{"formula": "Ca2RuZn2", "space_group": "Immm", "property": "orbital make-up of the electronic states", "method": {"name": "r²SCAN, with Löwdin's projections of the states", "program": "our DFT code", "known_error": "In our tests on 61 crystals, our DFT code and VASP agreed within 0.05 eV on a centre and 1 point on a share nine times in ten, but another choice of orbitals often changes a share by 10 to 60% of itself, and typically moves a centre by 0.1 eV, or by 0.3 for an early metal's d and 0.7 for a metal's p."}, "notes": ["Our DFT code projects the states on free atoms' orbitals, made orthogonal by Löwdin's method, and our own script averages over energy, so counts and shares are approximate.", "A shell's centre is the mean energy of the middle 80% of its filled states, over all its element's atoms, and its marks are the means around their 10% and 90% points. Its count includes its share of the bonds, so a formally empty shell has one too.", "In our tests against measurement (in arXiv:1505.05245 and arXiv:2007.11150), r²SCAN put the d states of Zn and Cd 1.6 to 3.2 eV too high.", "Energies are from the Fermi level, and states are counted down to −12 eV, or −17 for Zn 3d. A shell may have gaps between its marks, so its centre is a mean and needn't be a level. Weight in a distant band can pull a mark far out, and the centre too.", "Densities of states are of both spins, and are converged to about 5%, except beside narrow peaks and in dips. Those at the Fermi level are averaged over about 0.1 eV, so beside a steep edge they take in its tail.", "The rest of the states lies in shells that aren't named, such as most elements' outer s, or in no orbital, as between the atoms. Most metals' empty p shells aren't projected on, so their neighbours' counts and shares take in part of that weight.", "The empty d shell of Ca is projected on for the shares, and not for the counts.", "The d shell of Ca is wide enough to take in part of the neighbours' states, so its weight at the Fermi level can be too high."], "values": {"filled_shells": {"Ru 4d": {"electrons_per_atom": 8.2, "centre_eV": -1.29, "lower_mark_eV": -2.9, "upper_mark_eV": -0.5}, "Zn 3d": {"electrons_per_atom": 10.0, "centre_eV": -7.2, "lower_mark_eV": -7.4, "upper_mark_eV": -7.0}}, "states_at_the_fermi_level_per_eV_per_atom": 0.55, "mean_states_per_eV_per_atom_in_ranges_from_the_fermi_level": {"−1.5 to 0 eV": 1.06, "−0.3 to 0 eV": 0.59, "0 to 0.3 eV": 0.55, "0 to 1.5 eV": 0.61}, "shares_at_the_fermi_level_percent": {"Ru 4d": 35, "Ca 3d": 24, "Zn 3d": 1, "the rest": 39}, "states_at_the_fermi_level_per_eV_per_atom_of_its_element": {"Ca 3d": 0.33, "Ru 4d": 0.97, "Zn 3d": 0.018}}, "structure": {"cell": {"a": 4.175, "b": 5.704, "c": 9.051}, "sites": [["Ca", "4i", 0, 0, 0.3021], ["Ru", "2b", 0, 0.5, 0.5], ["Zn", "4g", 0, 0.2409, 0]], "relaxed_in": "r²SCAN", "starting_structure": "a calculated one from the Alexandria database"}, "ground_state": {"method": "r²SCAN", "program": "our DFT code", "energy_above_hull_meV_per_atom": 69, "magnetic_order": "none"}, "notes_on_the_results": {"notes": ["Within 1.5 eV of the Fermi level the density of states, per eV and atom and averaged over about 0.1 eV, is highest (1.87) at −0.90 eV. It stays above half of that from −1.43 to −0.73 eV. Within 1.5 eV of the Fermi level it is lowest (0.48) at +0.85 eV."]}, "run_times": {"this_property": ["Our DFT code, r²SCAN single point with density of states, 2 runs (5 atoms, 9×9×9 k-mesh, 17×17×17 k-mesh for the density of states): 11 to 17 s each on 16 vCPUs (AMD EPYC).", "Of these, the runs added for the analysis of the shells (methods run: r²SCAN) used 2.9 vCPU-minutes.", "Of these, the runs added for the analysis of the Fermi level (methods run: r²SCAN) used 4.5 vCPU-minutes.", "A calculation may also rest on runs that weren't added for it."]}}